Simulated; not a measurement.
{"material": "amorphous SiO₂/largely crystalline HfO₂ with an oxide layer of 75% Lu and 25% Ge", "family": "dipole layers between amorphous silica and largely crystalline hafnia", "design": {"dopant": "Ge", "codopant": "Lu", "share": 75}, "added_cations_1e14_per_cm2": {"Ge": 1.81, "Lu": 5.44}, "method": "Learned potentials made this structure. NEP89 quenched the two films, and PET-MAD relaxed them, and then, with every mass set to 25 u, melted the middle of the stack at 5000 K, held it at 3200 K for 4.5 ps, cooled it to 1400 K in 9 ps and then to 100 K, and relaxed it. r²SCAN at 500 eV (PAW, Γ point, dipole correction) then relaxed it for up to 12 steps, towards 0.12 eV/Å. Atoms tagged 0 stayed where the potentials put them, and those tagged 2 moved as one body. The undoped stacks' and crystalline oxides' values were calculated beforehand in the DFT code, with the same PAW files. A threshold shift is the vacuum step of a blank, which is the same stack with a layer of HfO₂, less this stack's.", "check_against_measurements": "This method missed its check: for six elements, differences between mean shifts were 0.32 V off, where 0.25 was allowed and predicting no change gives 0.44. That supports a large change's direction, and not its size. The other quantities are unchecked. No measured shift was compared for Ge. No measured shift was compared for Lu.", "limits": "There is no silicon channel, gate metal or fixed charge, and the layer was put at the interface by hand. The potentials have no explicit long-range electrostatics. PET-MAD's energies favour large dipoles more than r²SCAN's do, so it probably exaggerates differences between layers. The slab's free faces can set its gap. The melt's height is fixed by an assumed volume for each oxide, which the added thickness mostly repeats.", "note": "This is one small glass. Its step scatters from glass to glass by 0.6 to 1.2 V, depending on the layer, so only the mean of many is a prediction. A state's shares are as the DFT code divides it among the atoms, and another division would give other shares.", "zero_of_the_shifts": "The blank only adds HfO₂ to HfO₂, which should shift nothing, yet its vacuum step lies 0.26 ± 0.05 V from that of the stack with no layer, for an unknown cause. So the zero of these shifts is unsure by about that much, and those from the blank were mostly more negative than the measured ones. This layer's mean shift is negative from the blank and positive from the stack with no layer, so the calculation doesn't show which way it moves a threshold.", "threshold_shift_of_all_cells_V": {"mean": -0.256, "standard_error": 0.082, "cells": 127, "mean_from_the_stack_with_no_layer": 0.015}, "r2SCAN": {"vacuum_step_hafnia_less_silica_eV": -1.155, "slab_gap_eV": 4.028, "highest_filled_state_shares": {"O": 0.88, "Si": 0.03, "Hf": 0.0, "Lu": 0.09, "Ge": 0.0}, "lowest_empty_state_shares": {"O": 0.5, "Si": 0.02, "Hf": 0.36, "Lu": 0.04, "Ge": 0.08}, "threshold_shift_V": -0.429, "largest_force_left_eV_per_angstrom": 0.103, "dopants": {"Ge": {"effective_coordination_number": 3.9, "oxygen_bond_angstrom": 1.764, "share_of_its_oxygens_on_Si": 0.29, "share_of_its_oxygens_on_Hf": 0.57}, "Lu": {"effective_coordination_number": 5.28, "oxygen_bond_angstrom": 2.2, "share_of_its_oxygens_on_Si": 0.65, "share_of_its_oxygens_on_Hf": 0.35}}, "Si_O_Si_bridges": 41, "oxygens_on_one_Si": 14, "O_O_bonds": 0}, "structure_from_the_learned_potentials": {"cell_angstrom": [10.5, 10.5, 29.0], "elements": "O O Si O O O O Si O O O Si O O O Si O Si Si O O O O O O O Si O Si Si O O O Si O O Si O Si O Si O O O O Si O O Si O Si O O O O Si O O Si O O Si Si O O Si Si O Si Si O O O Hf O Hf O Hf Hf Hf Hf Hf O O O O O Hf O O O O O O O Hf O Hf O Hf O Hf O O Hf O Hf O Hf O O O Hf O O O O Hf O O O O O Hf O Hf Hf O O O Hf O Hf O O O O Hf O Hf O O O O O O Lu O O O Ge Lu O Lu Lu O O O Lu O O Lu O O Ge", "tags": "011101100111100111110100110110010101000001100110000011000111101100001101111222121222221211121211222122211122121111222122121211211211111122222121111111111111111111111", "positions_angstrom": [[8.967, 6.445, 8.256], [10.027, 10.182, 13.596], [9.167, 6.798, 15.952], [4.914, 6.659, 9.956], [9.405, 0.626, 8.142], [3.973, 8.971, 16.479], [9.138, 4.794, 10.338], [9.169, 3.607, 6.387], [5.308, 5.463, 5.428], [4.048, 5.481, 15.104], [7.367, 9.014, 12.665], [4.183, 6.872, 14.231], [2.779, 5.841, 11.297], [7.286, 8.563, 8.019], [1.901, 3.538, 7.669], [0.427, 0.291, 12.368], [7.646, 7.78, 10.36], [2.07, 4.364, 9.019], [9.495, 10.35, 9.59], [2.642, 9.533, 9.71], [4.008, 9.13, 7.508], [3.693, 4.611, 9.085], [6.119, 5.39, 7.861], [0.86, 5.498, 8.929], [3.687, 0.45, 11.558], [5.828, 1.875, 11.245], [3.455, 10.267, 8.504], [6.809, 4.208, 11.762], [2.856, 9.577, 11.312], [6.698, 5.622, 6.309], [3.082, 10.198, 5.346], [8.094, 10.404, 10.389], [2.336, 0.606, 7.68], [7.243, 9.203, 11.107], [7.866, 4.524, 5.962], [9.16, 3.507, 12.733], [9.377, 0.523, 6.515], [7.292, 7.122, 5.953], [1.704, 3.716, 6.066], [3.676, 7.601, 5.213], [1.979, 0.696, 6.085], [1.549, 9.524, 12.292], [5.744, 9.696, 10.692], [3.804, 6.419, 7.393], [4.608, 0.813, 9.027], [2.576, 4.276, 11.702], [4.09, 3.683, 12.114], [8.884, 2.026, 6.062], [8.414, 7.812, 8.93], [9.402, 3.874, 7.972], [4.685, 5.792, 8.584], [0.396, 0.261, 5.937], [0.014, 0.382, 10.766], [1.809, 4.206, 13.102], [2.661, 4.949, 5.503], [9.754, 5.168, 8.877], [0.123, 4.007, 5.704], [8.517, 6.07, 12.532], [5.688, 3.161, 12.212], [4.858, 6.379, 12.77], [3.658, 8.26, 11.716], [7.172, 8.71, 6.386], [8.459, 4.639, 11.844], [1.866, 3.566, 10.435], [8.358, 9.813, 6.016], [4.127, 9.036, 5.892], [3.829, 6.07, 5.81], [2.122, 2.226, 5.509], [4.101, 6.772, 11.359], [5.029, 0.63, 10.62], [5.762, 9.239, 5.72], [9.727, 8.782, 9.154], [9.148, 7.263, 17.547], [7.286, 3.289, 18.193], [2.307, 1.999, 17.954], [3.914, 9.442, 22.252], [0.413, 5.561, 23.732], [2.161, 1.606, 23.356], [3.915, 8.529, 18.47], [7.41, 4.198, 22.262], [5.68, 5.892, 19.618], [2.163, 6.858, 23.36], [9.152, 5.609, 21.781], [7.414, 8.006, 23.787], [9.15, 0.358, 21.769], [0.412, 8.004, 23.783], [5.67, 9.813, 18.258], [0.412, 4.195, 22.258], [7.428, 9.689, 20.104], [4.334, 2.724, 16.152], [7.649, 1.746, 19.486], [5.665, 8.328, 21.972], [7.59, 6.908, 19.673], [2.161, 5.608, 21.777], [0.304, 6.981, 19.565], [0.494, 8.583, 18.224], [7.41, 2.753, 23.785], [7.412, 9.444, 22.253], [9.159, 3.082, 21.969], [9.255, 5.587, 19.597], [9.161, 8.328, 21.968], [0.411, 9.443, 22.254], [7.406, 0.311, 23.727], [0.452, 4.521, 20.177], [7.344, 8.478, 18.368], [0.195, 1.7, 19.173], [9.158, 1.608, 23.355], [5.66, 3.082, 21.971], [2.09, 0.72, 19.623], [5.663, 5.61, 21.779], [2.163, 9.747, 18.33], [3.955, 9.76, 20.145], [0.58, 2.952, 17.446], [1.553, 3.764, 15.68], [3.914, 0.308, 23.726], [2.164, 3.079, 21.966], [0.412, 2.752, 23.778], [9.182, 0.495, 19.714], [5.659, 0.359, 21.767], [3.912, 8.003, 23.783], [7.427, 4.424, 20.044], [2.162, 8.329, 21.968], [0.5, 9.196, 16.213], [5.664, 6.857, 23.365], [3.846, 1.764, 19.928], [3.937, 3.172, 18.406], [5.66, 1.604, 23.356], [7.192, 9.123, 16.308], [9.284, 4.114, 18.05], [0.404, 0.311, 23.725], [5.645, 0.652, 19.695], [5.648, 7.333, 18.137], [2.101, 5.836, 19.648], [5.6, 0.381, 14.996], [10.177, 1.848, 16.049], [7.325, 2.44, 16.254], [7.409, 5.562, 23.743], [9.161, 6.859, 23.364], [3.909, 2.751, 23.785], [3.912, 4.195, 22.259], [2.159, 0.356, 21.773], [2.203, 4.599, 18.015], [3.912, 5.561, 23.734], [3.892, 4.444, 20.07], [0.215, 6.379, 15.568], [9.144, 9.828, 18.046], [2.138, 5.886, 16.217], [5.394, 7.905, 14.626], [5.607, 2.046, 18.241], [7.925, 5.926, 15.524], [5.826, 2.04, 15.507], [0.707, 8.341, 14.302], [9.087, 8.097, 14.877], [0.137, 3.032, 14.062], [9.217, 10.277, 15.767], [2.174, 7.247, 17.895], [1.115, 1.612, 12.921], [5.655, 4.545, 18.105], [7.407, 7.226, 13.768], [5.608, 2.839, 13.84], [3.848, 6.955, 19.85], [3.449, 3.573, 14.43], [0.371, 9.723, 20.098], [2.658, 7.39, 14.372], [5.508, 9.316, 15.81]]}, "structure_after_r2SCAN": {"cell_angstrom": [10.5, 10.5, 29.0], "elements": "O O Si O O O O Si O O O Si O O O Si O Si Si O O O O O O O Si O Si Si O O O Si O O Si O Si O Si O O O O Si O O Si O Si O O O O Si O O Si O O Si Si O O Si Si O Si Si O O O Hf O Hf O Hf Hf Hf Hf Hf O O O O O Hf O O O O O O O Hf O Hf O Hf O Hf O O Hf O Hf O Hf O O O Hf O O O O Hf O O O O O Hf O Hf Hf O O O Hf O Hf O O O O Hf O Hf O O O O O O Lu O O O Ge Lu O Lu Lu O O O Lu O O Lu O O Ge", "tags": "011101100111100111110100110110010101000001100110000011000111101100001101111222121222221211121211222122211122121111222122121211211211111122222121111111111111111111111", "positions_angstrom": [[8.967, 6.445, 8.256], [10.122, 10.21, 13.474], [9.428, 6.745, 15.785], [4.952, 6.707, 9.896], [9.405, 0.626, 8.142], [4.198, 9.028, 16.271], [9.19, 4.748, 10.318], [9.169, 3.607, 6.387], [5.308, 5.463, 5.428], [4.237, 5.383, 14.93], [7.432, 9.033, 12.67], [4.382, 6.805, 14.117], [2.842, 5.884, 11.261], [7.286, 8.563, 8.019], [1.901, 3.538, 7.669], [0.53, 0.33, 12.279], [7.682, 7.79, 10.372], [2.068, 4.374, 9.008], [9.551, 10.34, 9.568], [2.69, 9.535, 9.729], [4.008, 9.13, 7.508], [3.697, 4.616, 9.083], [6.119, 5.39, 7.861], [0.86, 5.498, 8.929], [3.812, 0.469, 11.567], [5.938, 1.915, 11.096], [3.455, 10.267, 8.504], [6.881, 4.258, 11.661], [2.982, 9.602, 11.311], [6.698, 5.622, 6.309], [3.082, 10.198, 5.346], [8.191, 10.408, 10.427], [2.336, 0.606, 7.68], [7.31, 9.219, 11.115], [7.866, 4.524, 5.962], [9.192, 3.457, 12.689], [9.377, 0.523, 6.515], [7.292, 7.122, 5.953], [1.704, 3.716, 6.066], [3.676, 7.601, 5.213], [1.979, 0.696, 6.085], [1.67, 9.572, 12.267], [5.831, 9.714, 10.652], [3.804, 6.419, 7.393], [4.608, 0.813, 9.027], [2.654, 4.31, 11.64], [4.172, 3.687, 11.996], [8.884, 2.026, 6.062], [8.414, 7.812, 8.93], [9.402, 3.874, 7.972], [4.685, 5.792, 8.584], [0.396, 0.261, 5.937], [0.13, 0.376, 10.682], [1.912, 4.234, 13.047], [2.661, 4.949, 5.503], [9.754, 5.168, 8.877], [0.123, 4.007, 5.704], [8.671, 6.052, 12.464], [5.781, 3.185, 12.072], [5.012, 6.354, 12.64], [3.77, 8.284, 11.717], [7.172, 8.71, 6.386], [8.525, 4.616, 11.806], [1.888, 3.58, 10.421], [8.358, 9.813, 6.016], [4.127, 9.036, 5.892], [3.829, 6.07, 5.81], [2.122, 2.226, 5.509], [4.178, 6.799, 11.31], [5.116, 0.644, 10.576], [5.762, 9.239, 5.72], [9.742, 8.772, 9.123], [9.456, 7.254, 17.358], [7.585, 3.32, 17.923], [2.592, 2.002, 17.753], [4.232, 9.463, 21.995], [0.73, 5.582, 23.475], [2.479, 1.627, 23.098], [4.2, 8.537, 18.235], [7.727, 4.219, 22.005], [5.974, 5.891, 19.363], [2.48, 6.879, 23.103], [9.47, 5.63, 21.524], [7.732, 8.027, 23.53], [9.468, 0.379, 21.512], [0.73, 8.025, 23.526], [5.977, 9.836, 17.975], [0.73, 4.216, 22.0], [7.721, 9.703, 19.855], [4.576, 2.685, 15.992], [7.981, 1.76, 19.193], [5.983, 8.349, 21.714], [7.884, 6.92, 19.443], [2.479, 5.628, 21.52], [0.608, 6.99, 19.339], [0.795, 8.595, 18.0], [7.727, 2.774, 23.528], [7.729, 9.465, 21.995], [9.476, 3.103, 21.712], [9.555, 5.609, 19.351], [9.479, 8.349, 21.711], [0.729, 9.464, 21.997], [7.724, 0.332, 23.47], [0.756, 4.525, 19.917], [7.641, 8.472, 18.139], [0.499, 1.705, 19.0], [9.475, 1.628, 23.098], [5.978, 3.102, 21.714], [2.405, 0.728, 19.385], [5.981, 5.631, 21.522], [2.457, 9.752, 18.106], [4.284, 9.771, 19.89], [0.843, 2.944, 17.3], [1.762, 3.708, 15.553], [4.231, 0.329, 23.468], [2.481, 3.1, 21.709], [0.73, 2.772, 23.521], [9.478, 0.497, 19.472], [5.977, 0.38, 21.51], [4.23, 8.024, 23.526], [7.73, 4.435, 19.782], [2.48, 8.35, 21.711], [0.758, 9.216, 16.007], [5.981, 6.878, 23.108], [4.166, 1.766, 19.685], [4.233, 3.168, 18.177], [5.978, 1.625, 23.098], [7.453, 9.067, 16.057], [9.582, 4.136, 17.805], [0.722, 0.332, 23.468], [5.967, 0.661, 19.43], [5.941, 7.347, 17.903], [2.404, 5.852, 19.412], [5.839, 0.365, 14.794], [10.387, 1.832, 15.938], [7.592, 2.43, 15.985], [7.726, 5.582, 23.486], [9.478, 6.88, 23.107], [4.226, 2.772, 23.528], [4.23, 4.216, 22.002], [2.477, 0.377, 21.515], [2.517, 4.59, 17.819], [4.23, 5.582, 23.477], [4.227, 4.461, 19.832], [0.443, 6.293, 15.361], [9.416, 9.819, 17.814], [2.354, 5.838, 16.026], [5.591, 7.81, 14.548], [5.925, 2.069, 18.007], [8.154, 5.883, 15.439], [6.06, 2.022, 15.31], [0.925, 8.325, 14.136], [9.347, 8.036, 14.714], [0.234, 3.068, 13.992], [9.423, 10.291, 15.584], [2.459, 7.249, 17.661], [1.214, 1.658, 12.819], [5.959, 4.562, 17.843], [7.588, 7.211, 13.72], [5.744, 2.81, 13.672], [4.145, 6.968, 19.608], [3.583, 3.448, 14.291], [0.666, 9.723, 19.852], [2.87, 7.35, 14.27], [5.754, 9.316, 15.632]]}, "run_times": ["melt and quench of 2 cells with the learned potential PET-MAD, 64 runs (165 atoms): 2,014 to 6,081 s each on 4 vCPUs (AMD EPYC, Intel Xeon).", "r²SCAN relaxation, 128 runs (165 atoms): 111 to 1,196 s each on 16 vCPUs (AMD EPYC, Intel Xeon).", "HSE06 single point, 4 runs (165 atoms): 721 to 975 s each on 16 vCPUs (AMD EPYC, Intel Xeon)."]}